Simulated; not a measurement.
{"formula": "AgCdScBr6", "space_group": "P-31c", "property": "spin–orbit splittings at the band edges", "method": {"name": "r²SCAN with spin–orbit coupling", "program": "dft", "known_error": "In our tests on 11 semiconductors with no atom heavier than tellurium, r²SCAN's split-off energies were typically 5% under the measured ones (in Carrier and Wei, arXiv:cond-mat/0403409), while its gaps are usually too narrow, and its spin splittings have had only one test against measurement (Sakano et al., arXiv:1205.3005)."}, "notes": ["The bands, and so the gap, were made self-consistent with spin–orbit coupling, with no atom moved.", "The crystal has an inversion, which with time reversal keeps every level twofold, so no band's spins are split.", "Coordinates of k are in the reciprocal axes of the conventional cell.", "The remaining notes are on the crystal's structure and ground state.", "r²SCAN+rVV10 puts Cu's and Ag's filled d levels too high, so such a compound's gap is typically 1 to 2 eV too narrow, and can close."], "structure": {"cell": {"a": 6.82, "c": 12.528}, "sites": [["Ag", "2b", 0, 0, 0], ["Cd", "2c", "1/3", "2/3", 0.25], ["Sc", "2d", "2/3", "1/3", 0.25], ["Br", "12i", 0.0128, 0.3546, 0.6266]], "relaxed_in": "r²SCAN+rVV10", "starting_structure": "a calculated one from the Alexandria database"}, "values": {"r²SCAN_gap_without_the_coupling_eV": 2.75, "r²SCAN_gap_with_the_coupling_eV": 2.72, "valence_top_at": "near k = (0.27, 0.27, 0.5)", "conduction_bottom_at": "Γ", "valence_spin_splitting_meV": 0, "valence_spin_splitting_coefficient_α_eV_Å": 0, "conduction_spin_splitting_meV": 0, "conduction_spin_splitting_coefficient_α_eV_Å": 0}, "ground_state": {"method": "r²SCAN+rVV10", "program": "dft", "energy_above_hull_meV_per_atom": 29, "magnetic_order": "none"}, "notes_on_the_results": {"notes": ["Without the coupling, neither edge is a threefold level that lies clear of the other bands, so no split-off energy is given."]}, "run_times": {"this_property": ["r²SCAN single point, 2 runs (18 atoms): 14 s (32 k-points) and 20 s (75 k-points) on 4 vCPUs (Intel Xeon).", "r²SCAN single point with band energies, 3 runs (18 atoms, 32 k-points): from 6 s (bands at 25 k-points) to 17 s (bands at 42 k-points) on 16 vCPUs, summing to 36 s.", "r²SCAN+SOC single point with band energies (18 atoms, 32 k-points, with a search for the band edges over many further k-points): 31 s on 16 vCPUs (Intel Xeon).", "Together these used 20 vCPU-minutes."]}}